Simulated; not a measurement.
{"material": "P6/mmm TiB₂(0001) on Pm-3m Fe₄N(111)", "family": "joints between two conductors", "design": {"substrate": "Fe4N", "film": "TiB2", "fit": 1}, "method": "One abrupt interface between two stoichiometric slabs in vacuum, at 0 K, with the film strained to the substrate. Indices are on the axes of each space group's standard setting. Each crystal was relaxed beforehand in r²SCAN+rVV10 in VASP. The learned potential PET-MAD ranked its faces and endings, and with D3 chose the arrangement, and but for magnetic metals and some other magnets set the film's thinning and inner displacements and each slab's far face, which DFT holds as they are. r²SCAN+rVV10 in our DFT code (PAW, 480 eV, dipole correction) relaxed up to 6 Å on each side of the interface, and the same atoms of each slab alone, for up to three pairs of endings. The values are those of the pair with the highest work of separation less the cost of its two cuts, which is the potential's less what the bare slabs gain in DFT.", "check_against_measurements": {"summary": "The works were compared with published values for 30 pairs. The 6 pairs of solid elements, whose values rest on estimated surface energies, were 0.27 J/m² off (root mean square), but the 24 of a metal on a carbide, nitride or boride, mostly measured as liquid drops and then raised by 28% (the median by which the solid metals' calculated surface energies exceed their liquids' measured surface tensions), were 1.3 J/m² too high on average, and their differences hardly beat predicting none (1.15 against 1.26 J/m²). The work functions of 41 faces, nearly all of elements, were 0.31 eV off, and 0.11 eV too low on average. Works between other compounds, and the distance, are unchecked. About a fifth of the library was added after this comparison: most of its magnets, ordered alloys and semimetals, every crystal of over 24 atoms, and those with Pr, Nd or a noble gas.", "properties": {"work of separation": {"bar": "missed, with an error in a change of 1.18 J/m², against a bar of 0.45 and 1.44 for predicting no change", "least_change_taken_as_resolved": "1.45 J/m²"}, "contact potential": {"bar": "missed, with an error in a change of 0.41 eV, against a bar of 0.30 and 0.82 for predicting no change", "least_change_taken_as_resolved": "0.45 eV"}}}, "warnings": ["r²SCAN often makes a magnetic metal's moments too large, as it may Fe₄N's.", "Nothing tests how far the two crystals would react in time, or whether this interface could be grown. Other faces, endings or oxygen contents can give very different values."], "substrate": {"formula": "Fe4N", "space_group": "Pm-3m", "lattice_lengths_A": [3.789, 3.789, 3.789], "face": "(111)", "cells_in_the_ending": 1, "outer_planes_before_relaxing": "N, Fe₄ at 1.1 Å, N at 2.2 Å", "on_the_relaxed_bare_face": "each element's outermost atom lies at a depth of 0.0 Å for N and 1.0 Å for Fe", "bare_work_function_eV": 5.66}, "film": {"formula": "TiB2", "space_group": "P6/mmm", "lattice_lengths_A": [3.026, 3.026, 3.219], "face": "(0001)", "cells_in_the_ending": 1, "outer_planes_before_relaxing": "Ti, B₂ at 1.6 Å", "on_the_relaxed_bare_face": "each element's outermost atom lies at a depth of 0.0 Å for Ti and 1.5 Å for B", "note": "The lattice lengths are the unstrained crystal's, and the bare levels the strained film's.", "bare_work_function_eV": 4.85}, "fit": "3 cells of TiB₂(0001) on 1 of Fe₄N(111), with [01-10] along [10-1], in 24.9 Å² and 66 atoms; the film is strained by +2.2% and +2.2% in the plane and −0.2% along its normal", "values": {"work_of_separation_J_per_m2": 5.65, "shortest_distance_across_A": 2.09, "contact_potential_eV": -0.81}, "standard_errors": {"work_of_separation_J_per_m2": 0.15, "contact_potential_eV": 1.11, "shortest_distance_across_A": 0.03}, "definitions": {"work_of_separation_J_per_m2": "The energy to part the interface into two relaxed slabs, with the film still strained.", "shortest_distance_across_A": "The shortest distance between an atom of the substrate and one of the film.", "contact_potential_eV": "The film's work function less the substrate's, on the bare faces that join.", "standard_errors": "Rough allowances for tied endings, a field in a slab, charge in r²SCAN's bands or a semimetal's gap on the k-mesh. They aren't statistical, and leave out the method's own error."}, "search": ["the learned potential PET-MAD, with D3's dispersion, relaxed 32 placings of 4 pairs of endings, and has a work of separation of 6.68 J/m² for this one", "Fe₄N ends, before relaxing and in one cell of its face, in N, Fe₄ at 1.1 Å, N at 2.2 Å", "TiB₂ ends, before relaxing and in one cell of its face, in Ti, B₂ at 1.6 Å", "the potential has no spin, and was given Cr in place of Fe", "in the search, magnetic Fe₄N kept its bulk's structure throughout"], "other_endings": ["in the same DFT with Fe₄N ending in Fe₄, N at 1.1 Å, Fe₄ at 2.2 Å and TiB₂ ending in B₂, Ti at 1.6 Å, which ranks 0.34 J/m² behind: contact potential +1.42 eV and work of separation 5.36 J/m², with a bare work function of 4.76 eV for Fe₄N, a bare work function of 6.18 eV for TiB₂ and B–Fe nearest across (its joined cell's furthest atom, of Fe, moved 0.35 Å)", "in the same DFT with Fe₄N ending in Fe₄, N at 1.1 Å, Fe₄ at 2.2 Å, which ranks 0.67 J/m² behind: contact potential +0.09 eV and work of separation 5.00 J/m², with a bare work function of 4.76 eV for Fe₄N and Ti–Fe nearest across (its joined cell's furthest atom, of Fe, moved 0.24 Å)", "another pair of endings ties with the first, in this ranking or in the potential's alone, so its values could have come first"], "bonding": "shortest distance across 2.09 Å (Ti–N, the film's atom first); contacts within 1.17 times their covalent radii and 0.7 Å of both atoms' shortest: Ti–N 12.1 per nm² at 2.09 Å, Ti–Fe 12.1 per nm² at 2.56 Å", "magnetism": ["bulk Fe₄N is ferromagnetic, with 2.7 to 3.1 µB on Fe and 10.9 µB for each formula unit, which came lowest from 6 collinear starts in VASP's r²SCAN before it was relaxed, by 132 meV for each magnetic atom; longer and non-collinear orders weren't tried, and the real crystal's may differ", "in our DFT code's spheres, which differ from VASP's, its magnetic atoms nearest the interface have 2.4 to 3.1 µB on Fe, against 2.6 to 3.1 µB on Fe at the bare face; inside the slab they have 2.5 to 3.1 µB on Fe", "with spins started as in the bulk, the joined cell has 65.0 µB, and its parts 66.9"], "moments_of_the_structures_atoms_bohr_magnetons": [3.18, 2.8, 2.8, 2.8, 0.05, 3.12, 2.5, 2.5, 2.5, 0.08, 3.11, 2.53, 2.53, 2.53, 0.08, 3.12, 2.52, 2.52, 2.52, 0.07, 3.12, 2.52, 2.52, 2.52, 0.03, 3.06, 2.36, 2.36, 2.36, 0.06, -0.0, -0.0, -0.0, 0.0, -0.0, -0.0, 0.0, 0.0, 0.02, 0.0, 0.01, -0.15, -0.0, -0.0, -0.0, 0.0, 0.0, -0.0, -0.0, -0.0, 0.02, 0.0, 0.0, -0.15, -0.0, -0.0, -0.0, 0.0, 0.0, -0.0, -0.0, 0.0, 0.02, 0.0, -0.0, -0.15], "structure": {"cell_A": [[5.359, 0.0, 0.0], [-2.68, 4.641, 0.0], [0.0, 0.0, 38.4]], "symbols": "Fe Fe Fe Fe N Fe Fe Fe Fe N Fe Fe Fe Fe N Fe Fe Fe Fe N Fe Fe Fe Fe N Fe Fe Fe Fe N B B Ti B B Ti B B Ti B B Ti B B Ti B B Ti B B Ti B B Ti B B Ti B B Ti B B Ti B B Ti", "substrate_atoms": 30, "positions_from_the_learned_potential_A": [[-0.0, 0.0, 7.05], [1.34, 2.32, 7.05], [2.68, 0.0, 7.05], [-1.34, 2.32, 7.05], [-0.0, 3.09, 8.14], [2.68, 1.55, 9.24], [-1.34, 3.87, 9.24], [-0.0, 1.55, 9.24], [1.34, 3.87, 9.24], [-0.0, 0.0, 10.33], [0.0, 3.09, 11.43], [4.02, 0.77, 11.43], [2.68, 3.09, 11.43], [1.34, 0.77, 11.43], [2.68, 1.55, 12.52], [-0.0, 0.0, 13.61], [1.34, 2.32, 13.61], [2.68, 0.0, 13.61], [-1.34, 2.32, 13.61], [0.0, 3.09, 14.71], [2.68, 1.55, 15.8], [-1.34, 3.87, 15.8], [0.0, 1.55, 15.8], [1.34, 3.87, 15.8], [-0.0, 0.0, 16.9], [0.0, 3.09, 17.99], [4.02, 0.77, 17.99], [2.68, 3.09, 17.99], [1.34, 0.77, 17.99], [2.68, 1.55, 19.08], [3.57, 0.0, 31.35], [2.68, 1.55, 31.35], [-0.89, 1.55, 29.9], [3.57, 0.0, 28.27], [2.68, 1.55, 28.27], [-0.89, 1.55, 26.67], [3.57, 0.0, 25.07], [2.68, 1.55, 25.07], [-0.89, 1.55, 23.47], [3.58, 0.01, 21.86], [2.68, 1.55, 21.95], [4.42, 1.62, 20.3], [0.89, 1.55, 31.35], [-0.0, 3.09, 31.35], [1.79, 3.09, 29.9], [0.89, 1.55, 28.27], [0.0, 3.1, 28.27], [1.79, 3.1, 26.67], [0.9, 1.55, 25.07], [0.0, 3.1, 25.07], [1.79, 3.1, 23.47], [0.9, 1.54, 21.86], [-0.0, 3.1, 21.89], [1.74, 3.02, 20.3], [-1.79, 3.1, 31.35], [2.68, 4.64, 31.35], [-0.89, 4.64, 29.9], [-1.78, 3.1, 28.27], [0.0, 0.0, 28.27], [1.79, 0.0, 26.67], [-1.78, 3.1, 25.07], [0.0, 0.0, 25.07], [-0.9, 4.64, 23.47], [3.56, 3.09, 21.86], [-0.0, 0.0, 21.84], [1.87, 0.0, 20.3]], "relaxed_positions_A": [[0.0, 0.0, 7.05], [1.34, 2.32, 7.05], [2.68, 0.0, 7.05], [-1.34, 2.32, 7.05], [0.0, 3.09, 8.14], [2.68, 1.55, 9.24], [-1.34, 3.87, 9.24], [0.0, 1.55, 9.24], [1.34, 3.87, 9.24], [0.0, 0.0, 10.33], [0.0, 3.09, 11.43], [4.02, 0.77, 11.43], [2.68, 3.09, 11.43], [1.34, 0.77, 11.43], [2.68, 1.55, 12.52], [0.0, -0.0, 13.61], [1.34, 2.32, 13.6], [2.68, -0.01, 13.6], [-1.33, 2.32, 13.6], [0.0, 3.09, 14.71], [2.68, 1.55, 15.77], [-1.33, 3.89, 15.8], [-0.02, 1.54, 15.8], [1.36, 3.85, 15.8], [0.0, 0.0, 16.94], [0.0, 3.09, 17.93], [3.91, 0.63, 17.98], [2.87, 3.07, 17.97], [1.27, 0.95, 17.98], [2.68, 1.55, 19.12], [3.57, -0.0, 31.33], [2.68, 1.54, 31.33], [-0.89, 1.54, 29.88], [3.57, -0.0, 28.25], [2.68, 1.55, 28.25], [-0.89, 1.55, 26.65], [3.57, -0.0, 25.05], [2.68, 1.55, 25.05], [-0.89, 1.55, 23.46], [3.58, 0.01, 21.84], [2.68, 1.55, 21.93], [4.41, 1.59, 20.29], [0.89, 1.55, 31.33], [-0.0, 3.09, 31.33], [1.79, 3.09, 29.88], [0.89, 1.55, 28.25], [0.0, 3.09, 28.25], [1.79, 3.09, 26.65], [0.89, 1.55, 25.05], [0.0, 3.09, 25.05], [1.78, 3.1, 23.46], [0.9, 1.54, 21.84], [0.0, 3.09, 21.85], [1.78, 3.02, 20.29], [-1.79, 3.09, 31.33], [2.68, 4.64, 31.33], [-0.89, 4.64, 29.88], [-1.79, 3.09, 28.25], [0.0, -0.0, 28.25], [1.79, -0.0, 26.65], [-1.79, 3.09, 25.05], [0.0, -0.0, 25.05], [-0.9, 4.64, 23.46], [3.57, 3.09, 21.84], [0.0, -0.0, 21.82], [1.85, 0.03, 20.29]], "largest_force_eV_per_A": 0.074}, "run_times": ["structure search with the learned potential PET-MAD and D3 (66 atoms): 129 s on 16 vCPUs (AMD EPYC).", "r²SCAN+rVV10 relaxation of a slab in our DFT code, 8 runs (30 to 66 atoms): 33 to 2,791 s each on 16 vCPUs (AMD EPYC, Intel Xeon).", "r²SCAN+rVV10 single point of a slab in our DFT code, 7 runs (30 to 66 atoms): 40 to 948 s each on 16 vCPUs (AMD EPYC, Intel Xeon)."]}